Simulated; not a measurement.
{"formula": "Nb2VTe4Se2", "space_group": "P3m1", "property": "electric field gradients and quadrupole couplings", "method": {"name": "r²SCAN+rVV10", "program": "dft", "known_error": "In our tests on 74 crystals, none a known magnet or with a U, 83 quadrupole couplings lay typically 10% from the measured ones, but small ones can be far off, and in four salts with nearly degenerate d orbitals Fe's Mössbauer splittings were mostly 1.6 to 3 times too large."}, "notes": ["The gradients are for atoms at rest. Vzz is the tensor's principal value of largest size. A coupling is the size of eQVzz/h, for the isotope's tabulated quadrupole moment Q (Stone, IAEA, INDC(NDS)-0833, 2021). A site's number counts its element's sites in the structure's order.", "Spin–orbit coupling is left out, which can move the gradients at and beside Te. In our tests it moved some heavy elements' by next to nothing, and Bi's in Bi₂Se₃ by over half.", "The gradients are those of the magnetic state, whose order, uneven filling of the orbitals or slight distortion can give a site a gradient or an asymmetry that the structure's symmetry forbids. Where it makes a site's atoms differ, the largest is given. An NQR line leaves out the hyperfine field of that order, which would split it.", "The remaining notes are on the crystal's structure and ground state.", "Without a U, r²SCAN+rVV10 can turn an insulating sulfide or selenide with moments into a metal, as r²SCAN did GaV₄S₈ in our tests, though most such metals had no gap in HSE06 either.", "r²SCAN+rVV10 can give a metal moments that are too large, or that the real one lacks, and can choose the wrong order."], "caution": "The crystal's structure or ground state is in some doubt; see the notes after the results.", "structure": {"cell": {"a": 3.597, "c": 20.79}, "sites": [["Nb", "1a", 0, 0, 0], ["Nb", "1b", "1/3", "2/3", 0.3426], ["V", "1a", 0, 0, 0.6577], ["Te", "1a", 0, 0, 0.2528], ["Te", "1a", 0, 0, 0.4321], ["Te", "1b", "1/3", "2/3", 0.0898], ["Te", "1b", "1/3", "2/3", 0.9106], ["Se", "1b", "1/3", "2/3", 0.585], ["Se", "1b", "1/3", "2/3", 0.7302]], "relaxed_in": "r²SCAN+rVV10", "starting_structure": "a calculated one from the Alexandria database"}, "values": {"sites": {"Nb1": {"Vzz_1e21_V_per_m2": -7.28, "asymmetry": 0.0, "Vzz_axis": "along c", "isotope": "93Nb", "quadrupole_coupling_size_MHz": 56.3, "highest_NQR_line_MHz": 9.38}, "Nb2": {"Vzz_1e21_V_per_m2": -7.39, "asymmetry": 0.0, "Vzz_axis": "along c", "isotope": "93Nb", "quadrupole_coupling_size_MHz": 57.2, "highest_NQR_line_MHz": 9.53}, "V": {"Vzz_1e21_V_per_m2": -7.62, "asymmetry": 0.0, "isotope": "51V", "quadrupole_coupling_size_MHz": 9.58, "highest_NQR_line_MHz": 2.05}, "Te1": {"Vzz_1e21_V_per_m2": -11.2, "asymmetry": 0.0}, "Te2": {"Vzz_1e21_V_per_m2": -10.3, "asymmetry": 0.0}, "Te3": {"Vzz_1e21_V_per_m2": -11.4, "asymmetry": 0.0}, "Te4": {"Vzz_1e21_V_per_m2": -11.5, "asymmetry": 0.0}, "Se1": {"Vzz_1e21_V_per_m2": -4.8, "asymmetry": 0.0}, "Se2": {"Vzz_1e21_V_per_m2": -5.51, "asymmetry": 0.0}}}, "ground_state": {"method": "r²SCAN+rVV10", "program": "dft", "energy_above_hull_meV_per_atom": 141, "magnetic_order": "ferromagnetic", "kind_of_order_is_decided_in_this_method": false}, "notes_on_the_results": {"notes": ["By Löwdin's projections, Nb1's d orbitals hold 4.33 electrons, and dxy + dx²−y² − (dxz + dyz)/2 − dz² is −0.08, with z along the axis of Vzz; Nb2's d orbitals hold 4.33 electrons, and dxy + dx²−y² − (dxz + dyz)/2 − dz² is −0.09, with z along the axis of Vzz. These counts move charge from anions to cations, so they compare only between sites with like neighbours, and to about 0.03 electron. A positive imbalance makes Vzz more positive, but uneven p orbitals, which aren't counted, often outweigh it.", "At V, Te1, Te2, Te3, Te4, Se1 and Se2, a coarser mesh of k-points may change the gradient by up to a quarter, or by 0.04 × 10²¹ V/m² where it is small.", "The remaining notes are on the crystal's structure and ground state.", "The magnetic order is undecided, since the lowest states are too close to rank with confidence."]}, "run_times": {"this_property": ["r²SCAN+rVV10 single point with electric field gradients, 2 runs (9 atoms, spin-polarised): 63 s (900 k-points) and 3.8 min (2,028 k-points) on 16 vCPUs.", "r²SCAN+rVV10 single point (9 atoms, 450 k-points, spin-polarised): 81 s on 16 vCPUs (Intel Xeon).", "Together these used 99 vCPU-minutes."]}}